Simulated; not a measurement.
{"formula": "Bi3Se4Br", "space_group": "C2/m", "property": "refractive index and optical absorption", "method": {"name": "r²SCAN with spin–orbit coupling, by independent particles, with the shift that would give HSE06's gap without the coupling, and without excitons, local fields or phonons", "program": "dft", "known_error": "In our tests it missed 15 measured gaps of compounds of Tl, Pb or Bi by 0.4 eV on average, mostly too low, and eight refractive indices were 4% too high."}, "notes": ["Each transition is smeared by 0.1 eV, which limits how well an onset is placed.", "The remaining notes are on the crystal's structure and ground state.", "Without spin–orbit coupling, the gap in r²SCAN+rVV10 of a compound of Pb, Bi or Po can be far wider than the real one, as it is in PbTe and Bi₂Te₃.", "With spin–orbit coupling a gap in r²SCAN+rVV10 is usually too narrow, so it needn't be nearer the real one than the gap without."], "structure": {"cell": {"a": 20.664, "b": 4.077, "c": 12.048, "beta": 114.8}, "sites": [["Bi", "4i", 0.09, 0, 0.4664], ["Bi", "4i", 0.1489, 0, 0.9116], ["Bi", "4i", 0.3271, 0, 0.7624], ["Se", "4i", 0.0755, 0, 0.2284], ["Se", "4i", 0.2538, 0, 0.1424], ["Se", "4i", 0.3111, 0, 0.4765], ["Se", "4i", 0.4168, 0, 0.0095], ["Br", "4i", 0.4558, 0, 0.3337]], "relaxed_in": "r²SCAN+rVV10", "starting_structure": "a calculated one from the Materials Project"}, "values": {"refractive_index_at_long_wavelengths": 3.65, "electronic_permittivity": 13.3, "refractive_index_at_589_nm": 4.72, "refractive_index_at_589_nm_by_polarisation": {"at 53° from a": 4.17, "at 28° from c": 4.91, "along b": 5.05}, "birefringence_at_long_wavelengths": 0.561, "birefringence_at_589_nm": 0.887, "abbe_number": null, "onset_of_direct_absorption_at_1_per_μm_eV": 1.22, "onset_above_band_gap_eV": 0.18, "onset_of_direct_absorption_at_10_per_μm_eV": 1.76, "direct_absorption_at_589_nm_per_μm": 26, "efficiency_of_an_ideal_solar_cell_0.5_μm_thick_by_direct_absorption_percent": 27.6}, "ground_state": {"method": "r²SCAN+rVV10", "program": "dft", "energy_above_hull_meV_per_atom": 4, "magnetic_order": "none"}, "notes_on_the_results": {"notes": ["Every transition is moved up by 0.25 eV, which without the coupling would make the least direct gap 1.60 eV, as in HSE06. The coupling narrows r²SCAN's least direct gap by 0.52 eV, to 0.82 eV, which the shift makes 1.08 eV. It narrows r²SCAN's band gap by 0.53 eV, and the same change turns the 1.57 eV in HSE06 into 1.04 eV.", "Some polarisation reaches 1 per μm at 1.15 eV, and at 1.30 eV all of them do, a spread of 0.15 eV. The first polarisation lies along b and the last along c, 90° apart.", "Up to 8 eV, the mean ε₂, smoothed, has a peak of 18 at 3.0 eV.", "Light of 589 nm lies above the direct gap, so the index there is the real part of a complex one, which we haven't tested and which can change fast with the wavelength. The mean index doesn't rise from 656 nm to 486, where it is 4.65 and 4.22, so it has no Abbe number.", "Sunlight (AM1.5G) offers 46.0 mA/cm² above the band gap of 1.04 eV, of which a film 500 nm thick on a mirror, with no reflection at its front, absorbs 40.1. With only the radiative loss of a perfect absorber with that gap, a film's efficiency would be 27.6%.", "Without the coupling, by the same functional and shift, absorption would reach 1 per μm at 1.75 eV, which is 0.18 eV above its band gap of 1.57 eV; the spread between polarisations would be 0.39 eV; at 589 nm the absorption would be 3.4 per μm and the index 4.32; a film's efficiency would be 24.6%."]}, "run_times": {"this_property": ["r²SCAN single point (16 atoms, 24 k-points): 12 s on 4 vCPUs (AMD EPYC).", "r²SCAN single point (16 atoms, 81 k-points): 11 s on 16 vCPUs (AMD EPYC).", "r²SCAN single point with band energies, 2 runs (16 atoms, 24 k-points): 10 s (bands at 32 k-points) and 13 s (bands at 64 k-points) on 16 vCPUs (AMD EPYC).", "r²SCAN single point with band energies, 2 runs (16 atoms, 24 k-points): 17 s (bands at 11 k-points) and 21 s (bands at 17 k-points) on 4 vCPUs (AMD EPYC).", "HSE06 single point with band energies (16 atoms, 48 k-points, bands at 6 k-points): 61 s on 32 vCPUs (AMD EPYC).", "r²SCAN+SOC single point with band energies (16 atoms, 24 k-points, with a search for the band edges over many further k-points): 40 s on 16 vCPUs (AMD EPYC).", "r²SCAN+SOC single point with independent-particle optics (16 atoms, 60 k-points, 480-point k-mesh for the optics, 164 empty bands): 42 min on 32 vCPUs (AMD EPYC).", "r²SCAN single point with independent-particle optics (16 atoms, 60 k-points, 480-point k-mesh for the optics, 82 empty bands): 3.0 min on 16 vCPUs (AMD EPYC).", "r²SCAN single point with independent-particle optics (16 atoms, 40 k-points, 82 empty bands): 16 min on 4 vCPUs (AMD EPYC).", "Together these used 25 vCPU-hours."]}}